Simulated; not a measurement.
{"formula": "NiPd3Te2", "space_group": "Ibam", "property": "Bader charges", "method": {"name": "r²SCAN, with Bader's analysis of the density", "program": "our DFT code", "known_error": "In our tests on over 100 crystals, our DFT code's and VASP's mean charges of an element differed by 0.01 e in the median, and by about 0.3 e at most, in perchlorates, where our DFT code's match a calculation with all the electrons."}, "notes": ["A Bader charge is not an oxidation state: in a salt it's usually smaller, and in an alloy it also counts how the atoms share the space.", "Our own script averages the atoms' charges, and gives any maximum of the density on a bond between two like atoms of a non-metal or metalloid to those atoms.", "Electrons between the atoms, as in an electride, count as an atom's unless the density has a maximum there.", "The values leave out spin–orbit coupling."], "structure": {"cell": {"a": 6.116, "b": 12.403, "c": 5.71}, "sites": [["Ni", "4a", 0, 0, 0.25], ["Pd", "4b", 0.5, 0, 0.25], ["Pd", "8j", 0.2171, 0.145, 0], ["Te", "8j", 0.2304, 0.8643, 0]], "relaxed_in": "r²SCAN", "starting_structure": "a calculated one from the Alexandria database"}, "values": {"mean_charges_e": {"Ni": 0.17, "Pd": -0.15, "Te": 0.14}, "mean_basin_volumes_Å3": {"Ni": 10.9, "Pd": 17.4, "Te": 22.5}}, "ground_state": {"method": "r²SCAN", "program": "our DFT code", "energy_above_hull_meV_per_atom": 115, "magnetic_order": "none"}, "run_times": {"this_property": ["Our DFT code, r²SCAN single point with Bader charges (12 atoms, 432 k-points): 16 s on 16 vCPUs (Intel Xeon)."]}}